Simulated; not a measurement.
{"formula": "LaMn2O5", "space_group": "Pbam", "property": "effective masses", "method": {"name": "r²SCAN+U without spin–orbit coupling or phonons, as the bare bands' conductivity masses, averaged over each edge's carriers at 300 K", "program": "The DFT code and BoltzTraP2 26.3.1"}, "notes": ["A carrier's mass is the harmonic mean over directions.", "The distance to the next band is the least at one k-point, among the states within 0.1 eV of the edge.", "The moments are held in their order, which a real crystal may have lost at 300 K. Another order, even of nearly the same energy, can halve or double a heavy mass.", "Values are capped at 50 mₑ. A heavier mass is only rough, and the interpolation's noise can make it far too light.", "These masses can depend strongly on the U, and with the same U two codes differed by a quarter in one of our tests. Real carriers in such a crystal may hop as small polarons, which are left out.", "The remaining notes are on the crystal's structure and ground state.", "In our tests on oxides, the gap in r²SCAN with a U missed measured ones by 0.5 eV on average, and was about as often too wide as too narrow.", "r²SCAN+U can choose the wrong magnetic order, or give one to a crystal that really has none."], "caution": "Some of these results are doubtful; see the notes after them.", "structure": {"cell": {"a": 7.695, "b": 8.715, "c": 5.744}, "sites": [["La", "4g", 0.1462, 0.3268, 0], ["Mn", "4e", 0, 0, 0.2594], ["Mn", "4h", 0.0886, 0.6485, 0.5], ["O", "4f", 0, 0.5, 0.281], ["O", "4g", 0.1524, 0.0499, 0], ["O", "4h", 0.1507, 0.061, 0.5], ["O", "8i", 0.0942, 0.7946, 0.2524]], "relaxed_in": "r²SCAN+U (U = 1.7 eV on Mn)", "starting_structure": "a calculated one from the Materials Project"}, "values": {"electron_mass_mₑ": 6.3, "electron_masses_by_direction_mₑ": {"along c": 2.5, "along a": 19, "along b": "over 50"}, "electron_density_of_states_mass_mₑ": 5.2, "effective_density_of_conduction_states_at_300_K_per_cm3": 2.9e+20, "distance_to_the_next_conduction_band_of_its_spin_eV": 0.0, "hole_mass_mₑ": 8.7, "hole_masses_by_direction_mₑ": {"along c": 5.7, "along a": 6.0, "along b": "over 50"}, "hole_density_of_states_mass_mₑ": 8.1, "effective_density_of_valence_states_at_300_K_per_cm3": 5.8e+20, "distance_to_the_next_valence_band_of_its_spin_eV": 0.0}, "ground_state": {"method": "r²SCAN+U", "program": "dft", "energy_above_hull_meV_per_atom": 0, "magnetic_order": "antiferromagnetic"}, "notes_on_the_results": {"notes": ["Electrons: 2.47 mₑ along c, 19.3 along a and 55 along b, with a harmonic mean of 6.32. Their density-of-states mass, with all bands and valleys, is 5.17 mₑ. At the edge's own wavevector, the next band of its spin lies 0.04 eV higher. Among the states within 0.1 eV of the edge, that vertical distance falls to zero.", "Holes: 5.67 mₑ along c, 6.02 along a and 320 along b, with a harmonic mean of 8.68. Their density-of-states mass, with all bands and valleys, is 8.09 mₑ. At the edge's own wavevector, the next band of its spin lies 0.06 eV lower. Among the states within 0.1 eV of the edge, that vertical distance falls to zero.", "The gap of these bands, 1.90 eV, is well under HSE06's, 3.17, but HSE06 can overstate the gaps of such compounds, so either may be the nearer.", "The magnetic cell is twice as large as the crystal's primitive cell. That folds the bands, so the next band can be the same one, brought from another wavevector."], "on_the_method": {"known_error": "We have no test on magnets or on bands as narrow as its electrons' and holes', whose masses depend strongly on the functional and the U, and whose real carriers often hop as small polarons."}}, "run_times": {"this_property": ["r²SCAN+U single point with band energies, 8 runs (64 atoms, 60 k-points, spin-polarised): from 77 s (bands at 1 k-point) to 8.1 min (bands at 160 k-points) on 16 vCPUs (AMD EPYC), summing to 43 min.", "BoltzTraP2, band interpolation and Boltzmann transport (64 atoms, 30 bands, 134 irreducible k-points): 7 s on 4 vCPUs (AMD EPYC).", "Together these used 12 vCPU-hours."]}}